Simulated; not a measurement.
{"formula": "TlNpBr4", "space_group": "C2/c", "property": "refractive index and optical absorption", "method": {"name": "r²SCAN+rVV10 by independent particles, moved to HSE06's gap, without excitons, local fields, phonons or spin–orbit coupling", "program": "dft", "known_error": "We have no test on magnets, and in our tests on 54 other crystals with direct gaps over 1.2 eV, it missed the refractive index measured below the gap by 3% on average."}, "notes": ["Spin–orbit coupling, which is left out, splits a partly filled f shell, and may change the gap and this spectrum markedly.", "The onsets share the error of HSE06's gap. We have no test on such magnets, and in our tests on four magnetic dioxides of actinides HSE06 missed the measured gap by 0.3 eV on average.", "Coordinates of k are in the reciprocal axes of the conventional cell.", "The remaining notes are on the crystal's structure and ground state.", "A partly filled 5f shell has several states in r²SCAN, and a calculation can end in one that is up to 0.1 eV per atom above the lowest, with another gap and another ranking of the magnetic orders.", "The ground state's moments on neptunium are the spins alone, without the orbital moments that spin–orbit coupling brings. The real moments on neptunium, and their order, may be quite different, or they may vanish.", "r²SCAN puts the filled 5f levels of neptunium too high and the empty ones too low, so the real gap may be much wider than r²SCAN's, as it was by 1.5 to 2 eV in our tests of three dioxides.", "With spin–orbit coupling a gap in r²SCAN+rVV10 is usually too narrow, so it needn't be nearer the real one than the gap without.", "r²SCAN+rVV10 can choose the wrong magnetic order, or give one to a crystal that really has none."], "caution": "The crystal's structure or ground state is in some doubt; see the notes after the results.", "structure": {"cell": {"a": 17.895, "b": 4.473, "c": 11.903, "beta": 114.7}, "sites": [["Tl", "4e", 0, 0.2414, 0.25], ["Np", "4c", 0.25, 0.25, 0], ["Br", "8f", 0.0838, 0.2603, 0.9728], ["Br", "8f", 0.2026, 0.2499, 0.3244]], "relaxed_in": "r²SCAN+rVV10", "starting_structure": "a calculated one from the Alexandria database"}, "values": {"refractive_index_at_long_wavelengths": 1.96, "electronic_permittivity": 3.84, "refractive_index_at_589_nm": 2.03, "refractive_index_at_589_nm_by_polarisation": {"at 14° from c": 1.95, "at 39° from a": 2.05, "along b": 2.08}, "birefringence_at_long_wavelengths": 0.095, "birefringence_at_589_nm": 0.129, "abbe_number": 16, "onset_of_direct_absorption_at_1_per_μm_eV": 2.95, "onset_above_band_gap_eV": 0.0, "onset_of_direct_absorption_at_10_per_μm_eV": 4.47, "direct_absorption_at_589_nm_per_μm": 0, "efficiency_of_an_ideal_solar_cell_0.5_μm_thick_by_direct_absorption_percent": 5.0}, "ground_state": {"method": "r²SCAN+rVV10", "program": "dft", "energy_above_hull_meV_per_atom": 95, "magnetic_order": "ferromagnetic", "kind_of_order_is_decided_in_this_method": false}, "notes_on_the_results": {"notes": ["Every transition is moved up by 1.16 eV, which makes the least direct gap 2.95 eV, as in HSE06. That is also its band gap.", "The transition across r²SCAN+rVV10's least direct gap, at a point near k = (0.06, 0.03, 0.03), is weak: its Kane energy 2|p|²/m is 0.09 eV, as a mean over polarisations. That is summed over the 2 transitions within about 0.03 eV of the lowest. The first transition at that point whose mean Kane energy is 1 eV or more lies 2.99 eV higher.", "Some polarisation reaches 1 per μm at 2.95 eV, and at 4.05 eV all of them do, a spread of 1.10 eV. The first polarisation lies along b and the last nearly perpendicular to the bc plane, 90° apart.", "Up to 10 eV, the mean ε₂, smoothed by 0.1 eV, has peaks of 0.59 at 3.2 eV, 1.3 at 4.6 eV and 7.0 at 6.6 eV.", "Sunlight (AM1.5G) offers 2.2 mA/cm² above the band gap of 2.95 eV, of which a film 500 nm thick on a mirror, with no reflection at its front, absorbs 2.1. With only the radiative loss of a perfect absorber with that gap, a film's efficiency would be 5.0%.", "In a magnet one shift for all transitions is crude, and those within an ion's own shell, which colour many such crystals, are missing. Local fields would lower the index and the absorption most for light polarised perpendicular to its layers. In our tests on four layered semiconductors, that index less the one within the layers was 0.2 to 0.6 too high, so a large birefringence may be half the real one, and a small one many times too small or of the wrong sign. With Tl and Np, spin–orbit coupling could lower the edge by anything from almost nothing to about 1.2 eV, and no value from this spectrum is corrected for that. If p, d or f levels of Tl and Np form a band edge, spin–orbit coupling mixes them, which can brighten a weak or forbidden transition, though not one that parity forbids, and can shrink the spread between polarisations. r²SCAN+rVV10 misplaces the f levels of Np, so the transitions from or to them are unreliable.", "The remaining notes are on the crystal's structure and ground state.", "The magnetic order is undecided, since the lowest states are too close to rank with confidence."]}, "run_times": {"this_property": ["HSE06 single point with band energies (12 atoms, 24 k-points, bands at 7 k-points, spin-polarised): 22 min on 16 vCPUs (Intel Xeon).", "HSE06 single point with band energies (12 atoms, 24 k-points, bands at 7 k-points, spin-polarised): 5.1 min on 32 vCPUs (Intel Xeon).", "PBEsol+U single point, 2 runs (12 atoms, 12 k-points, spin-polarised): 20 s to 2.7 min each on 4 vCPUs (Intel Xeon).", "PBEsol+U search for the lowest filling of the orbitals (12 atoms, 12 k-points, spin-polarised, light settings): 4.7 min on 4 vCPUs (Intel Xeon).", "r²SCAN+rVV10 single point with independent-particle optics, 2 runs (12 atoms, 120 k-points, spin-polarised): 10 min (1 k-point for the optics, 49 empty bands) and 24 min (98 empty bands, k·p interpolation between the k-points) on 16 vCPUs (Intel Xeon).", "Together these used 18 vCPU-hours."]}}